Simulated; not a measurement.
{"formula": "NaTiO(AsO4)", "space_group": "P2_1/c", "property": "electric field gradients and quadrupole couplings", "method": {"name": "r²SCAN", "program": "dft", "known_error": "In our tests on 74 crystals, 83 quadrupole couplings of various elements lay typically 10% from the measured ones, and within 25% four times in five, though small ones can be far off."}, "notes": ["The gradients are for atoms at rest. Vzz is the tensor's principal value of largest size. A coupling is the size of eQVzz/h, for the isotope's tabulated quadrupole moment Q (Stone, IAEA, INDC(NDS)-0833, 2021). A site's number counts its element's sites in the structure's order.", "The remaining notes are on the crystal's structure and ground state.", "In a wide-gap oxide of Ti, V, Nb, Ta, Mo or W, the gap in r²SCAN is typically 0 to 15% below the measured edge of absorption, by our tests."], "values": {"sites": {"Na": {"Vzz_1e21_V_per_m2": 1.24, "asymmetry": 0.42, "isotope": "23Na", "quadrupole_coupling_size_MHz": 3.13, "highest_NQR_line_MHz": 1.61}, "Ti": {"Vzz_1e21_V_per_m2": -9.63, "asymmetry": 0.18, "isotope": "49Ti", "quadrupole_coupling_size_MHz": 57.5, "highest_NQR_line_MHz": 12.3}, "As": {"Vzz_1e21_V_per_m2": -1.4, "asymmetry": 0.39, "Vzz_axis": "at 51° to its shortest bond (to O)", "isotope": "75As", "quadrupole_coupling_size_MHz": 10.6, "highest_NQR_line_MHz": 5.41}, "O1": {"Vzz_1e21_V_per_m2": 12.7, "asymmetry": 0.13, "isotope": "17O", "quadrupole_coupling_size_MHz": 7.88, "highest_NQR_line_MHz": 2.36}, "O2": {"Vzz_1e21_V_per_m2": 12.9, "asymmetry": 0.2, "isotope": "17O", "quadrupole_coupling_size_MHz": 7.98, "highest_NQR_line_MHz": 2.37}, "O3": {"Vzz_1e21_V_per_m2": -0.98, "asymmetry": 0.5, "isotope": "17O", "quadrupole_coupling_size_MHz": 0.609, "highest_NQR_line_MHz": 0.175}, "O4": {"Vzz_1e21_V_per_m2": 13.0, "asymmetry": 0.18, "isotope": "17O", "quadrupole_coupling_size_MHz": 8.03, "highest_NQR_line_MHz": 2.39}, "O5": {"Vzz_1e21_V_per_m2": 12.8, "asymmetry": 0.12, "isotope": "17O", "quadrupole_coupling_size_MHz": 7.93, "highest_NQR_line_MHz": 2.37}}}, "structure": {"cell": {"a": 6.716, "b": 8.779, "c": 7.192, "beta": 114.54}, "sites": [["Na", "4e", 0.2474, 0.075, 0.2367], ["Ti", "4e", 0.2523, 0.7434, 0.9829], ["As", "4e", 0.2495, 0.0678, 0.7486], ["O", "4e", 0.0563, 0.1827, 0.5813], ["O", "4e", 0.1507, 0.5408, 0.3858], ["O", "4e", 0.2502, 0.6856, 0.7511], ["O", "4e", 0.3562, 0.5381, 0.1162], ["O", "4e", 0.4355, 0.1878, 0.913]], "relaxed_in": "r²SCAN", "starting_structure": "a calculated one from the Materials Project"}, "ground_state": {"method": "r²SCAN", "program": "dft", "energy_above_hull_meV_per_atom": 0, "magnetic_order": "none"}, "notes_on_the_results": {"notes": ["By Löwdin's projections, As's p orbital along the axis of Vzz holds 0.67 electrons, and the two across it 0.66 each on average. These counts move charge from anions to cations, so they compare only between sites with like neighbours, and to about 0.03 electron. In our tests an imbalance of under 0.2 electron followed the gradient poorly."]}, "run_times": {"this_property": ["r²SCAN single point with electric field gradients (32 atoms, 120 k-points): 19 s on 16 vCPUs (AMD EPYC).", "r²SCAN single point (32 atoms, 120 k-points): 24 s on 16 vCPUs (AMD EPYC).", "Together these used 11 vCPU-minutes."]}}